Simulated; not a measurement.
{"formula": "Rh3In2S2", "space_group": "R-3m", "property": "vacancy", "of": {"defect": "S vacancy", "charge": 0}, "method": {"name": "r²SCAN supercell, relaxed in a fixed cell", "program": "dft", "known_error": "In 25 pure metals the vacancy's energy was 0.3 eV from the measured one on average and up to 1.1 eV off; no alloy or metallic compound was checked, and of magnetic compounds only two oxides, whose O vacancies were 0.3 and 0.9 eV too high."}, "notes": ["It is in a supercell of 56 atoms that repeats every 11.2 Å.", "In the compound the chemical potential of S is at most its element's, and wherever it is lower, the vacancy costs less by as much."], "structure": {"cell": {"a": 5.632, "c": 13.608}, "sites": [["Rh", "9d", 0.5, 0, 0.5], ["In", "3a", 0, 0, 0], ["In", "3b", 0, 0, 0.5], ["S", "6c", 0, 0, 0.2851]], "relaxed_in": "r²SCAN", "starting_structure": "a calculated one from the Materials Project"}, "values": {"formation_energy_with_its_atom_put_in_its_element_eV": 2.79, "the_same_with_no_atom_moved_eV": 3.11, "element_as": "orthorhombic S₈ (space group Fddd)", "change_of_net_moment_muB": 0.0}, "ground_state": {"method": "r²SCAN", "program": "dft", "energy_above_hull_meV_per_atom": 0, "magnetic_order": "none"}, "notes_on_the_results": {"notes": ["Relaxing moves the nearest atoms: 3 Rh by 0.03 Å inwards.", "A learned potential (PET-OMat) gave DFT its first guess. It also pushed the atoms around this vacancy to look for other minima, and the lowest that it reached in that way led DFT to the same energy as another starting structure."]}, "run_times": {"this_property": ["The learned potential PET-OMat, relaxations of a supercell with a vacancy (55 atoms, 1 defect position): 51 s on 16 vCPUs (AMD EPYC).", "r²SCAN relaxation in a fixed cell, 3 runs (16 k-points): from 27 s (56 atoms, 5 steps) to 39 s (55 atoms, 8 steps) on 16 vCPUs (AMD EPYC), summing to 95 s.", "r²SCAN single point, 6 runs (55 atoms): from 15 s (16 k-points) to 79 s (175 k-points) on 16 vCPUs (AMD EPYC), summing to 3.7 min.", "r²SCAN single point, 2 runs (7 atoms): 5 s (128 k-points) and 18 s (1,400 k-points) on 4 vCPUs (AMD EPYC).", "Together these used 1.7 vCPU-hours.", "Its runs, timed or not, include those on the perfect crystal, but not any shared ones behind its element's energy."]}}